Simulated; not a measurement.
{"material": "amorphous Ta₄₄Al₃₆Hf₁₃Si₇ oxide", "nominal_atomic_percent": {"Al": 11.84, "Hf": 4.28, "O": 67.11, "Si": 2.3, "Ta": 14.47}, "how_its_cells_were_made": "The learned potential PET-MAD-S 1.6 cooled 6 melts of about 99 atoms (starting temperature 4100 to 4500 K) at 90 to 98 K/ps, with its pressure corrected to DFT's, to 45% of their starting temperature, and then to 300 K in a few ps. VASP, in r²SCAN+rVV10 without spin, then relaxed each glass's atoms and volume at 0 K. Springs kept the hot anions from pairing. So fast a quench leaves more disorder than a real glass has, and the composition may really crystallise or unmix.", "cell": "Number 3 of 6. One cell's values scatter about the glass's.", "atoms_in_the_cell": {"Al": 11, "Hf": 5, "O": 68, "Si": 2, "Ta": 15}, "structure": {"method": "A learned potential's quench, last relaxed in r²SCAN+rVV10 by our DFT code.", "cubic_cell_side_angstrom": 10.882, "positions_angstrom": {"Al": [[10.79, 10.39, 7.6], [4.3, 8.9, 9.91], [4.18, 6.18, 8.71], [9.94, 2.34, 3.56], [5.03, 10.66, 6.05], [6.54, 2.09, 9.01], [2.51, 5.77, 0.85], [4.89, 2.05, 2.03], [0.08, 3.34, 6.31], [6.76, 7.28, 3.75], [6.99, 5.15, 9.71]], "Hf": [[1.22, 5.16, 8.95], [9.34, 5.06, 0.48], [8.86, 1.14, 0.67], [3.27, 2.56, 5.25], [1.23, 10.39, 10.28]], "O": [[4.91, 3.55, 1.15], [5.13, 8.57, 0.56], [1.69, 2.6, 6.71], [0.21, 4.51, 4.83], [1.5, 7.05, 1.37], [5.52, 5.76, 7.43], [1.89, 1.15, 4.74], [3.59, 1.93, 3.21], [9.63, 3.0, 1.1], [6.9, 6.89, 1.76], [5.83, 10.8, 4.47], [10.34, 7.77, 2.92], [5.43, 5.78, 10.15], [4.04, 3.39, 7.34], [0.06, 6.8, 8.91], [8.87, 9.91, 4.6], [2.28, 7.3, 4.6], [7.18, 8.91, 3.1], [0.6, 2.27, 2.69], [7.62, 1.54, 10.17], [8.0, 8.67, 10.52], [9.07, 1.01, 2.76], [0.57, 4.89, 7.12], [0.59, 10.18, 3.51], [10.62, 1.12, 10.63], [8.5, 5.97, 9.58], [4.01, 9.23, 5.73], [10.83, 4.31, 10.3], [1.83, 1.06, 1.04], [9.9, 7.15, 0.41], [7.39, 4.51, 0.45], [2.59, 9.02, 10.09], [8.87, 3.8, 3.61], [9.62, 3.03, 7.48], [7.45, 4.06, 5.87], [4.81, 7.86, 8.57], [4.83, 2.03, 9.38], [6.23, 9.86, 7.07], [1.93, 4.11, 1.09], [4.01, 6.07, 1.64], [6.73, 3.82, 8.67], [10.78, 6.99, 5.22], [6.53, 7.53, 5.55], [2.84, 5.88, 9.94], [5.29, 3.16, 5.11], [5.18, 10.36, 9.56], [2.93, 0.69, 9.78], [6.21, 4.83, 3.15], [6.5, 1.97, 2.79], [0.26, 9.39, 0.9], [7.75, 1.59, 4.83], [4.7, 0.75, 0.95], [10.18, 2.07, 5.28], [7.39, 10.63, 1.49], [6.74, 1.87, 7.27], [10.38, 5.33, 2.15], [0.32, 9.43, 6.22], [1.95, 3.15, 9.32], [9.21, 0.21, 7.3], [10.49, 9.43, 9.09], [2.78, 4.55, 5.04], [8.16, 7.92, 7.89], [3.9, 1.01, 6.62], [8.23, 6.36, 4.09], [3.15, 9.95, 2.94], [1.21, 0.48, 8.23], [2.73, 6.11, 7.41], [5.0, 7.52, 3.55]], "Si": [[0.14, 7.87, 1.4], [4.49, 0.71, 10.27]], "Ta": [[7.01, 3.39, 4.06], [6.38, 8.05, 7.26], [7.46, 10.87, 3.51], [10.5, 9.02, 4.57], [2.0, 0.62, 2.99], [3.61, 8.52, 4.1], [8.61, 1.77, 6.59], [6.86, 8.72, 1.1], [1.71, 5.84, 5.79], [9.42, 7.78, 9.37], [9.93, 5.77, 3.88], [5.6, 5.25, 1.31], [5.82, 3.94, 6.91], [2.73, 1.88, 8.19], [0.74, 2.73, 0.74]]}}, "density": {"method": "The volume that VASP's r²SCAN+rVV10 gave after the learned potential's quench.", "known_error": "It was 4% from the measured density (root mean square) in 45 oxide glasses and dense films.", "g_per_cm3": 6.51}, "thermal_conductivity": {"method": "Calculated by the harmonic theory of Allen and Feldman, in r²SCAN+rVV10 without spin, by our plane-wave PAW DFT code. That relaxed the cell's atoms again at its volume, to 0.003 eV/Å, and found its force constants by perturbation theory, at 500 eV and Γ. They were interpolated to 4×4×4 wavevectors, with the long-ranged forces of the Born charges. A mode's diffusivity sums its couplings to the others by the heat flux, and we gave that sum's delta function a Gaussian's standard deviation of 1.2 meV, which is four spacings of the lower half of the modes. The modes have Bose–Einstein statistics, and the structure is frozen at every temperature. Anharmonicity, the long free paths of sound waves, any electrons' heat and a film's interfaces are left out.", "known_error": "It usually reads low, and it failed its check on films. For about 55 bulk oxide glasses at room temperature, it gave a median 0.8 of the measured value, and 0.65 to 1.1 for eight in ten. About a quarter of those were measured as diffusivities, which we multiplied by our own heat capacities. For 19 oxide and nitride films the median was 0.8 too, but that range was 0.5 to 1.6, and it predicted the changes between one laboratory's films no better than assuming none. In–Zn and In–Ga–Zn oxides read 0.45 to 0.75, and no oxide of Hf or Zr could be checked. Other temperatures are nearly unchecked, and the cold values can be much lower still, as Si₃N₄'s was at 100 K.", "at_300_k_w_per_m_k": 0.706, "along_x_y_and_z_at_300_k_w_per_m_k": [0.715, 0.729, 0.675], "by_temperature_w_per_m_k": {"100 K": 0.348, "150 K": 0.48, "200 K": 0.578, "250 K": 0.651, "300 K": 0.706, "400 K": 0.78, "500 K": 0.823, "600 K": 0.85}}, "dielectric_response": {"method": "Perturbation theory in r²SCAN+rVV10 by our DFT code, on a shifted 2×2×2 mesh, with the ions' part from the harmonic modes at Γ. One soft mode can dominate that part in a cell.", "known_error": "These weren't themselves checked against measurements. In 356 oxide cells both constants were a median 2% above those of a method in VASP, whose static constant erred by about 25% against measured oxides. That one was 1.6 to 1.8 times too high for five of nine films with much La or Zr, and only 0.4 to 0.6 of the four highest measured constants, those of Nb₂O₅, SrTa₂O₆, LaLuO₃ and a bismuth borate.", "electronic_dielectric_constant": 3.71, "static_dielectric_constant": 14.0, "mean_born_charges_e": {"Al": 3.15, "Hf": 4.88, "O": -2.18, "Si": 3.36, "Ta": 5.49}}, "run_times": ["r²SCAN+rVV10 relaxation, perturbation theory with a field and Allen–Feldman sums in our DFT code (101 atoms): 538 s on 16 vCPUs (AMD EPYC)."]}